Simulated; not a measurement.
{"formula": "C18H10F12I2N2", "space_group": "P-1", "property": "relaxed structure and formation energy", "method": {"name": "r²SCAN+rVV10", "program": "dft", "known_error": "On molecular and organic crystals with hydrogen in our tests, none with a Hubbard U, it put 14 formation energies 0.1 eV per atom below their measured enthalpies, and made volumes 5% too small, on average. Its competing phases and elements may have used any of our builds. Put on one zero, their energies agreed within 0.13 meV per atom in nine of ten, but about one magnetic run in fifty ended in another state."}, "notes": ["The values with spin–orbit coupling rest on a further run, with no atom moved. All the others leave it out.", "The hull is built from a list of measured and predicted phases of these elements, in the same method. Most of those were relaxed by a learned potential and then loosely by DFT, which in a few left the potential's cell as it was.", "The formation energy leaves out zero-point energy, which matters with so much hydrogen.", "The cohesive energy is relative to free atoms, and not to free molecules.", "An organic compound can lie far above the hull and still keep, since its bonds change only over high barriers.", "The groups are judged by their atoms' distances, and leave out bonds to metals.", "A label such as C1 counts that element's sites, in the structure's order.", "The formation energy is relative to graphite, H₂ molecules, N₂ molecules, solid I₂ and F₂ molecules.", "Our list of phases has no other structure of this formula, so none was compared.", "In a crystal of molecules, the gap in r²SCAN+rVV10 was typically 35 to 45% narrower than by G₀W₀ in our tests."], "structure": {"cell": {"a": 5.016, "b": 8.585, "c": 11.926, "alpha": 90.11, "beta": 96.96, "gamma": 90.35}, "sites": [["C", "2i", 0.0006, 0.1931, 0.2019], ["C", "2i", 0.0642, 0.2536, 0.9835], ["C", "2i", 0.1239, 0.6705, 0.9605], ["C", "2i", 0.19, 0.1093, 0.1523], ["C", "2i", 0.2274, 0.1395, 0.0398], ["C", "2i", 0.3628, 0.6734, 0.3573], ["C", "2i", 0.4122, 0.9271, 0.481], ["C", "2i", 0.4212, 0.0591, 0.9796], ["C", "2i", 0.449, 0.1949, 0.5901], ["H", "2i", -0.0271, 0.1746, 0.2897], ["H", "2i", 0.0835, 0.2825, 0.8965], ["H", "2i", 0.2542, 0.583, 0.0035], ["H", "2i", 0.3086, 0.0234, 0.2018], ["H", "2i", 0.4335, 0.1012, 0.8945], ["N", "2i", 0.1551, 0.6987, 0.8529], ["I", "2i", 0.4254, 0.4963, 0.7368], ["F", "2i", 0.1657, 0.7406, 0.2859], ["F", "2i", 0.1859, 0.978, 0.4196], ["F", "2i", 0.2479, 0.6022, 0.4397], ["F", "2i", 0.2452, 0.2586, 0.5224], ["F", "2i", 0.3471, 0.8537, 0.5736], ["F", "2i", 0.3492, 0.12, 0.676]], "relaxed_in": "r²SCAN+rVV10", "before_relaxation": {"source": "a measured one from the Crystallography Open Database", "space_group": "P-1", "cell": {"a": 5.311, "b": 8.851, "c": 11.98, "alpha": 92.26, "beta": 94.83, "gamma": 90.16}, "sites": [["C", "2i", 0.0252, 0.2117, 0.1991], ["C", "2i", 0.0787, 0.2383, 0.9807], ["C", "2i", 0.0987, 0.6821, 0.9629], ["C", "2i", 0.2048, 0.1268, 0.1515], ["C", "2i", 0.2368, 0.1381, 0.0387], ["C", "2i", 0.3831, 0.6817, 0.3524], ["C", "2i", 0.4179, 0.9312, 0.4787], ["C", "2i", 0.4236, 0.0522, 0.9786], ["C", "2i", 0.4477, 0.1913, 0.592], ["H", "2i", 0.0092, 0.2024, 0.2753], ["H", "2i", 0.092, 0.2518, 0.9048], ["H", "2i", 0.204, 0.6165, 0.0035], ["H", "2i", 0.3052, 0.0615, 0.1947], ["H", "2i", 0.4352, 0.0731, 0.9038], ["N", "2i", 0.1283, 0.6933, 0.8558], ["I", "2i", 0.4103, 0.4855, 0.738], ["F", "2i", 0.2082, 0.7452, 0.2808], ["F", "2i", 0.216, 0.9812, 0.4168], ["F", "2i", 0.2584, 0.6176, 0.4304], ["F", "2i", 0.265, 0.2524, 0.5253], ["F", "2i", 0.3367, 0.8636, 0.5669], ["F", "2i", 0.3377, 0.1221, 0.6737]]}}, "values": {"formation_energy_eV_per_atom": -0.58, "energy_above_hull_meV_per_atom": 317, "cohesive_energy_eV_per_atom": 4.79, "band_gap_eV": 2.84, "gap_is_direct": true, "least_direct_gap_eV": 2.84, "density_g_per_cm3": 2.4, "volume_Å3_per_atom": 11.59, "magnetic_order": "none", "formation_energy_with_spin_orbit_eV_per_atom": -0.579, "band_gap_with_spin_orbit_eV": 2.83, "least_direct_gap_with_spin_orbit_eV": 2.83, "covalent_groups_of_non_metals_per_formula_unit": {"C12H10N2": 1, "C6F12I2": 1}, "dimensions_of_bonding": 0, "is_polar": false, "nearest_neighbours_Å": {"C–H": 1.08, "C–N": 1.33, "C–F": 1.34, "C–C": 1.35, "C–I": 2.19}, "neighbours": {"C1 and C3": "1 H at 1.08 to 1.09 Å, 1 N at 1.33 to 1.34 Å and 1 C at 1.38 to 1.39 Å (N–C–C 123°)", "C2, C4 and C8": "1 H at 1.08 to 1.09 Å and 2 C at 1.35 to 1.45 Å (C–C–C 119 to 126°)", "C5": "3 C (2 at 1.40 and 1 at 1.45 Å)", "C6": "2 F at 1.34 and 1.36 Å (108° apart), 1 C at 1.55 Å and 1 I at 2.19 Å", "C7 and C9": "2 F at 1.34 to 1.36 Å (109° apart) and 2 C at 1.55 to 1.57 Å", "H1, H2, H3, H4 and H5": "1 C at 1.08 to 1.09 Å", "N": "2 C at 1.33 and 1.34 Å (118° apart)", "I": "1 C at 2.19 Å", "F1, F2, F3, F4, F5 and F6": "1 C at 1.34 to 1.36 Å"}, "lowest_mixture_of_other_formulas": [{"formula": "NH4(HF)3F", "space_group": "R3c", "share_of_atoms": 0.39, "formation_energy_eV_per_atom": -1.365, "structure_is_from": "the Materials Project"}, {"formula": "C", "share_of_atoms": 0.373}, {"formula": "CF4", "space_group": "C2/c", "share_of_atoms": 0.179, "formation_energy_eV_per_atom": -2.036, "structure_is_from": "the Materials Project"}, {"formula": "I2", "share_of_atoms": 0.045}, {"formula": "N2", "space_group": "P4_2/mnm", "share_of_atoms": 0.013, "formation_energy_eV_per_atom": -0.047, "structure_is_from": "the Materials Project"}], "energy_above_that_mixture_meV_per_atom": 317}, "measured": ["Measured at an unlisted temperature: a = 5.311 Å, b = 8.851 Å, c = 11.980 Å, α = 92.26°, β = 94.83° and γ = 90.16° (Ravat et al., Crystal Growth & Design, 2015; COD 4513110). The relaxed volume is 9.1% smaller. In the measured cell, the relaxed fractional coordinates put every atom but H within 0.25 Å of its measured place, and every H within 0.40 Å. A measured place of H is often rough, above all where it was found with X-rays, which hardly see H and put it too near the atom that it is bonded to.", "Measured: volume 12.74 Å³/atom (273 K, diffraction)."], "notes_on_the_results": {"notes": ["DFT reaches this structure both by itself and after a learned potential has taken the relaxation's first steps. No distortion of lower symmetry was looked for, except any that an order of spins or orbitals brings, so the crystal may be unstable against one.", "Its volume ends 9% smaller than in the measured structure from which it began. The calculation leaves out thermal and zero-point expansion.", "The strongest bonds, judged by their lengths, form separate C₁₂H₁₀N₂ and C₆I₂F₁₂ groups, and the shortest contact between those is H–F at 2.38 Å. Between atoms other than H it is N–I at 2.69 Å.", "No moments survive from a start with parallel spins.", "The band gap is direct, at the zone-boundary point k = (−0.5, 0.5, 0.5). Here k is in the reciprocal axes of the conventional cell."]}, "run_times": {"relaxation_and_ground_state": ["The learned potential PET-MAD, first guess at the structure, which DFT may not use (44 atoms): 19 s on 4 vCPUs (Intel Xeon).", "r²SCAN+rVV10 single point, 3 runs (44 atoms): from 9 s (20 k-points, spin-polarised) to 11 s (16 k-points) on 16 vCPUs, summing to 29 s.", "r²SCAN+rVV10 relaxation, 5 runs (44 atoms): from 17 s (96 k-points, 2 steps) to 34 s (12 k-points, 10 steps) on 16 vCPUs, summing to 1.9 min.", "r²SCAN+rVV10 single point with band energies, 3 runs (44 atoms, 20 k-points): from 13 s (bands at 109 k-points) to 38 s (bands at 62 k-points) on 16 vCPUs, summing to 67 s.", "r²SCAN+rVV10+SOC single point with band energies (44 atoms, 16 k-points, bands at 12 k-points): 40 s on 16 vCPUs (Intel Xeon).", "Together these used 68 vCPU-minutes."]}}